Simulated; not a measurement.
{"formula": "Li2PuAlH8", "space_group": "P-1", "property": "relaxed structure and formation energy", "method": {"name": "r²SCAN", "program": "dft", "known_error": "On compounds of Pa to Cm in our tests, with or without rVV10, it missed over 50 measured formation enthalpies by 0.07 to 0.08 eV per atom and 147 volumes by 2.2% on average."}, "notes": ["The hull is built from a list of measured and predicted phases of these elements, in the same method. Most of those were relaxed by a learned potential and then loosely by DFT, which in a few left the potential's cell as it was.", "In our tests the cohesive energies of Th to Cm missed by up to 1 eV per atom.", "The density takes Pu's mass number as 244.", "The formation energy leaves out zero-point energy, which matters with so much hydrogen.", "A label such as H1 counts that element's sites, in the structure's order.", "Our list of phases has no other structure of this formula, so none was compared.", "A partly filled 5f shell has several states in r²SCAN, and a calculation can end in one that is up to 0.1 eV per atom above the lowest, with another gap and another ranking of the magnetic orders. In our tests, r²SCAN's volumes for metals with moments on plutonium ran from 6% too small to 10% too large.", "The moments on plutonium are the spins alone, without the orbital moment, which opposes the spin and is usually as large or larger. The real moments on plutonium, and their order, may be quite different, and in many such metals they vanish. With five 5f electrons plutonium's real moment is about 1 μB at most, and with six it is zero, so a larger spin here doesn't mean a larger real moment.", "Plutonium has no stable isotope, so this crystal is radioactive.", "r²SCAN can give a metal moments that are too large, or that the real one lacks, and can choose the wrong order."], "caution": "Some of these results are doubtful; see the notes after them.", "structure": {"cell": {"a": 3.608, "b": 5.612, "c": 5.939, "alpha": 77.28, "beta": 74.52, "gamma": 88.94}, "sites": [["Li", "2i", 0.4117, 0.3973, 0.2376], ["Pu", "1a", 0, 0, 0], ["Al", "1b", 0, 0, 0.5], ["H", "2i", 0.1824, 0.2228, 0.6033], ["H", "2i", 0.1218, 0.7643, 0.7194], ["H", "2i", 0.3745, 0.008, 0.2505], ["H", "2i", 0.5254, 0.2863, 0.9365]], "relaxed_in": "r²SCAN", "before_relaxation": {"source": "a calculated one from the Alexandria database", "left_out_as_compressed": true, "compared_with": "the relaxed cell, which is over 3% larger"}}, "values": {"formation_energy_eV_per_atom": -0.341, "energy_above_hull_meV_per_atom": 55, "cohesive_energy_eV_per_atom": 2.73, "band_gap_eV": 0.0, "states_at_fermi_level_per_eV_per_atom": 0.04, "unenhanced_sommerfeld_coefficient_mJ_per_K2_per_mol_of_atoms": 0.09, "density_g_per_cm3": 4.31, "volume_Å3_per_atom": 9.41, "magnetic_order": "antiferromagnetic", "kind_of_order_is_decided_in_this_method": false, "net_moment_μB_per_formula_unit": 0.0, "formation_energy_with_spin_orbit_eV_per_atom": -0.331, "band_gap_with_spin_orbit_eV": 0.0, "states_at_fermi_level_with_spin_orbit_per_eV_per_atom": null, "dimensions_of_bonding": 3, "is_polar": false, "nearest_neighbours_Å": {"Al–H": 1.71, "Li–H": 1.83, "Pu–H": 2.27}, "neighbours": {"Li": "6 H at 1.83 to 2.17 Å", "Pu": "12 H at 2.27 to 2.40 Å", "Al": "6 H (2 at 1.71, 2 at 1.72 and 2 at 1.78 Å) [AlH₆ octahedron, angles 77 to 103°]", "H1": "1 Al at 1.72 Å, 1 Li at 2.12 Å and 1 Pu at 2.34 Å", "H2": "1 Al at 1.78 Å, 2 Li at 1.95 and 2.07 Å and 1 Pu at 2.30 Å", "H3": "1 Al at 1.71 Å, 1 Li at 2.17 Å and 2 Pu at 2.27 and 2.35 Å", "H4": "2 Li at 1.83 and 1.96 Å (91° apart) and 2 Pu at 2.37 and 2.40 Å"}, "shortest_distances_of_other_pairs_Å": {"Li–Al": 2.64, "Li–Li": 2.71, "Pu–Al": 2.97, "Li–Pu": 3.33, "Pu–Pu": 3.61, "Al–Al": 3.61}, "lowest_mixture_of_other_formulas": [{"formula": "Li3AlH6", "space_group": "R-3", "share_of_atoms": 0.417, "formation_energy_eV_per_atom": -0.34, "structure_is_from": "the Materials Project"}, {"formula": "PuH3", "space_group": "P6_3/mmc", "share_of_atoms": 0.333, "formation_energy_eV_per_atom": -0.592, "structure_is_from": "the Materials Project"}, {"formula": "LiAlH4", "space_group": "P2_1/c", "share_of_atoms": 0.25, "formation_energy_eV_per_atom": -0.227, "structure_is_from": "our own calculations"}], "energy_above_that_mixture_meV_per_atom": 55}, "notes_on_the_results": {"notes": ["DFT reaches this structure both by itself and after a learned potential has taken the relaxation's first steps. No distortion of lower symmetry was looked for, except any that an order of spins or orbitals brings, so the crystal may be unstable against one.", "The values with spin–orbit coupling rest on a further run, with no atom moved and the spins started along c. All the others leave it out. With Pa to Cm we haven't tested the coupling's effect on the formation energy against measurement, and it can differ much between functionals and between programs. The states vary steeply with energy near the Fermi level, so their average can be far from the density at that level itself.", "The states at the Fermi level are averaged over about 0.1 eV. Its bands overlap so little that this average may be what gives it most of them, so they and the Sommerfeld coefficient are only rough.", "Through its 6 H, Li shares faces with 2 Pu and 1 Al, an edge with 1 Li, and corners with 2 Li (Li–H–Li 128°), 3 Pu and 1 Al. Through its 12 H, Pu shares faces with 4 Li, 2 Pu and 2 Al, and corners with 6 Li and 2 Al. Through its 6 H, Al shares faces with 2 Li and 2 Pu, and corners with 2 Li and 2 Pu.", "The formation energy is relative to bcc Li, distorted δ-Pu (not its usual form, antiferromagnetic in r²SCAN, unlike the real metal), fcc Al and H₂ molecules.", "The magnetic order is undecided, since the lowest states are too close to rank with confidence.", "It has no gap, as the valence and conduction bands overlap, by at least 0.04 eV. DFT can miss strong correlation in the 5f bands of plutonium, so the real states at the Fermi level may be quite different.", "With spin–orbit coupling it has no gap, as the valence and conduction bands overlap by at least 0.03 eV. Without it there is none, as they overlap by at least 0.04 eV. The two overlaps come from different k-points, so a change in them needn't all be the coupling's.", "Its bands, in r²SCAN, touch or overlap only slightly, and that functional can close a real gap."]}, "run_times": {"relaxation_and_ground_state": ["The learned potential PET-OMat, first guess at the structure, which DFT may not use (12 atoms): 13 s on 4 vCPUs (AMD EPYC).", "r²SCAN single point, 2 runs (12 atoms, spin-polarised): 33 s (105 k-points) and 44 s (96 k-points) on 4 vCPUs (Intel Xeon).", "r²SCAN single point, 19 runs (spin-polarised): from 11 s (12 atoms, 480 k-points, light settings) to 2.2 min (48 atoms, 126 k-points, light settings) on 16 vCPUs, summing to 12 min.", "r²SCAN relaxation, 4 runs (12 atoms, spin-polarised): from 20 s (128 k-points, 2 steps) to 3.4 min (396 k-points, 14 steps) on 16 vCPUs (Intel Xeon), summing to 6.2 min.", "r²SCAN single point with band energies, 2 runs (24 atoms, 440 k-points, spin-polarised): 54 s (bands at 44 k-points) and 2.4 min (bands at 501 k-points) on 16 vCPUs.", "r²SCAN single point with density of states (24 atoms, 96 k-points, 768-point k-mesh for the density of states, spin-polarised): 80 s on 16 vCPUs (Intel Xeon).", "r²SCAN+SOC single point with density of states (24 atoms, 96 k-points, 768-point k-mesh for the density of states): 5.8 min on 16 vCPUs (Intel Xeon).", "r²SCAN+SOC single point with band energies (24 atoms, 96 k-points, bands at 13 k-points): 2.6 min on 16 vCPUs (Intel Xeon).", "Together these used 8.5 vCPU-hours."]}}